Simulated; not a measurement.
{"formula": "V2O3F", "space_group": "Amm2", "property": "a calculation that gave no result", "of": {"calculation": "magnetocrystalline anisotropy", "settings": {"functional": "r2SCAN", "self-consistent": false}}, "method": {"name": "magnetocrystalline anisotropy, for the crystal as relaxed in r²SCAN+U (U = 1 eV on V)", "program": "dft"}, "notes": ["The remaining notes are on the crystal's structure and ground state.", "In our tests on oxides, the gap in r²SCAN with a U missed measured ones by 0.5 eV on average, and was about as often too wide as too narrow.", "r²SCAN+U can choose the wrong magnetic order, or give one to a crystal that really has none."], "structure": {"cell": {"a": 11.881, "b": 6.284, "c": 6.785}, "sites": [["V", "2a", 0, 0, 0], ["V", "2b", 0.5, 0, 0.094], ["V", "4c", 0.1246, 0, 0.5487], ["V", "4c", 0.2504, 0, 0.9967], ["V", "4c", 0.3746, 0, 0.5434], ["O", "2a", 0, 0, 0.741], ["O", "2b", 0.5, 0, 0.3487], ["O", "4c", 0.2491, 0, 0.7399], ["O", "8f", 0.1254, 0.194, 0.0417], ["O", "8f", 0.3753, 0.1936, 0.0445], ["F", "2a", 0, 0, 0.3445], ["F", "2b", 0.5, 0, 0.7401], ["F", "4c", 0.2508, 0, 0.3458]], "relaxed_in": "r²SCAN+U (U = 1 eV on V)", "starting_structure": "a calculated one from the Materials Project"}, "ground_state": {"method": "r²SCAN+U", "program": "dft", "energy_above_hull_meV_per_atom": 3, "magnetic_order": "ferromagnetic"}, "notes_on_the_results": {"notes": ["The anisotropy is not settled, since spin–orbit coupling cants the spins or mixes the levels too strongly for second variation to hold. Second variation gives K = 6.82 MJ/m³, which isn't given as a value. Spin–orbit coupling is added to the collinear state by second variation. In r²SCAN the spin moments within atomic spheres are V1 0.97, V2 0.93, V3 1.42, V4 0.94, V5 1.42, O1 −0.08, O2 −0.07, O3 −0.08, O4 −0.06, O5 −0.06 μB. This calculation leaves out the U, so its moments and gap differ from the ground state's. The net spin moment gives μ₀M = 0.55 T. Without spin–orbit coupling, and on a rough k-mesh, the gap is about 0.2 eV. The finest k-mesh has 576 points, with 143 empty bands and a smearing of 0.05 eV."]}, "run_times": {"this_calculation": ["r²SCAN single point with force-theorem magnetic anisotropy, 2 runs (24 atoms, 72 k-points, spin-polarised): 72 s and 3.0 min (576-point k-mesh for the non-self-consistent bands) on 16 vCPUs (AMD EPYC).", "pymatgen, Ewald sums of magnetic dipoles: 1 s on 4 vCPUs (AMD EPYC).", "Together these used 68 vCPU-minutes."]}}